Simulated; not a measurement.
{"formula": "ThCu2", "space_group": "P6/mmm", "property": "phonon-limited electrical resistivity", "method": {"name": "Harmonic phonons and their coupling to the electrons by linear response in PBEsol, with spin–orbit coupling, and then the Boltzmann equation, whose result our own script scales to the converged plasma energy", "program": "our DFT code", "known_error": "In our tests on 16 heavy metals it gave 0.6 to 1.3 times the measured resistivities, and typically 0.85 times."}, "notes": ["The mesh of phonons stands for a supercell 17 Å wide. The electrons' smearing of 0.4 eV, with which the phonons were calculated, can hide a weak charge-density wave. For the sums over the Fermi surface, the phonons and their coupling were interpolated onto a much denser mesh.", "The resistivity that is given without an axis is the inverse of the conductivity's mean over directions, the mean free path is a mean too, and the plasma energy a root mean square.", "In our tests on 19 superconductors, which were without spin–orbit coupling, λ in PBEsol missed the value inferred from experiment by a factor of 1.4 on average.", "It's in PBEsol since we don't run r²SCAN's linear response with spin–orbit coupling."], "caution": "Some of these results are doubtful; see the notes after them.", "values": {"resistivity_300K_microohm_cm": 31, "resistivity_by_axis_300K_microohm_cm": {"a": 29, "c": 36}, "resistivity_rise_300K_percent_per_K": 0.34, "resistivity_77K_microohm_cm": 6.5, "resistivity_of_8nm_wire_along_best_of_three_axes_300K_microohm_cm": 41, "current_weighted_mean_free_path_300K_nm": 4.6, "drude_lifetime_300K_fs": 8.0, "electronic_thermal_conductivity_by_wiedemann_franz_300K_W_per_m_K": 24, "plasma_energy_eV": 4.4, "plasma_energy_by_axis_eV": {"a": 4.5, "c": 4.2}, "root_mean_square_fermi_speed_1e6_m_per_s": 0.44, "states_of_both_spins_at_fermi_level_per_eV_per_atom": 0.72, "electron_phonon_coupling_lambda": 0.5, "transport_electron_phonon_coupling": 0.52, "phonon_energy_below_which_half_of_the_transport_coupling_lies_meV": 11, "phonon_energy_below_which_half_of_the_resistivity_at_77K_lies_meV": 10}, "structure": {"cell": {"a": 4.357, "c": 3.502}, "sites": [["Th", "1a", 0, 0, 0], ["Cu", "2d", "1/3", "2/3", 0.5]], "relaxed_in": "r²SCAN", "starting_structure": "a measured one from the Crystallography Open Database"}, "ground_state": {"method": "r²SCAN", "program": "our DFT code", "energy_above_hull_meV_per_atom": 0, "magnetic_order": "none"}, "repeats": [{"of": "the Boltzmann equation for a metal", "report": ["Resistivity: ABINIT couldn't repeat it. The repeat isn't set up for spin–orbit coupling."]}], "notes_on_the_results": {"notes": ["The values aren't for the structure given, but for the one to which it relaxes again in PBEsol without spin–orbit coupling, where its volume is 3.3% smaller.", "In μΩ cm, the resistivity is 1207 times the transport coupling, λ_tr, over the square of the plasma energy in eV, times 0.98 for how fully 300 K excites the phonons, and times 0.99 for the rest: the current favours the states that scatter least, and the bands change within kT of the Fermi level. The rise with temperature and the value at 77 K are by Ziman's formula, which at 77 K lay 10 to 80% above the full Boltzmann equation in our tests.", "The wire is a square one along a, the best of three directions at right angles, whose walls scatter every electron diffusely. Wires in other directions may differ: in our two tests on cubic metals, they gave up to 7% more in NiAl, and about twice as much in ReO₃.", "The mean free path isn't scaled to the converged plasma energy, and its convergence with the mesh for the Fermi surface wasn't checked. With an eighth of the points on the mesh for the Fermi surface, the resistivity comes out within 1%, and the wire's differs by under 1%. The full mesh's density of states is within 3% of the converged one. There were 2 runs, in which the phonons' mesh, the k-points and the Fermi surface's mesh stood for supercells of the following widths. At 13, 39 and 104 Å, the softest phonons depended much on their interpolation, and λ was 0.51. The run at 17, 34 and 137 Å gave this result. At q = (0.5, 0, 0.5) in the reciprocal axes of the cell that is given, where a distortion would double the primitive cell, the phonons are merely interpolated, so an instability there could be missed. Plainly interpolated, some phonons would be imaginary, and only their correction on a finer mesh of k-points makes them real, so λ is rougher than usual.", "The remaining notes are on the crystal's structure and ground state.", "Learned potentials relaxed some other structures of this formula and put them higher, and DFT didn't calculate them, so one may still be lower."]}, "run_times": {"this_property": ["Our DFT code, PBEsol single point (3 atoms, 189 k-points): 4 s on 4 vCPUs (AMD EPYC).", "Our DFT code, PBEsol relaxation, 2 runs (3 atoms, 6 steps): 9 s (891 k-points) and 23 s (4,275 k-points) on 4 vCPUs (AMD EPYC).", "Our DFT code, PBEsol+SOC DFPT electron–phonon coupling with its ground state, Boltzmann resistivity and Eliashberg equations, 2 runs (3 atoms): 15 min (972 k-points, 36-point q-mesh, 18,432-point fine k- and q-mesh) and 15 min (640 k-points, 80-point q-mesh, 40,960-point fine k- and q-mesh) on 60 vCPUs (Intel Xeon).", "Together these used 30 vCPU-hours."]}}